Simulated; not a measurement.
{"formula": "Li2CuF5", "space_group": "C2/c", "property": "electric field gradients and quadrupole couplings", "method": {"name": "r²SCAN", "program": "dft", "known_error": "In our tests on 74 crystals, none a known magnet or with a U, 83 quadrupole couplings lay typically 10% from the measured ones, but small ones can be far off, and in four salts with nearly degenerate d orbitals Fe's Mössbauer splittings were mostly 1.6 to 3 times too large."}, "notes": ["The gradients are for atoms at rest. Vzz is the tensor's principal value of largest size. A coupling is the size of eQVzz/h, for the isotope's tabulated quadrupole moment Q (Stone, IAEA, INDC(NDS)-0833, 2021). A site's number counts its element's sites in the structure's order.", "The gradients are those of the magnetic state, whose order, uneven filling of the orbitals or slight distortion can give a site a gradient or an asymmetry that the structure's symmetry forbids. Where it makes a site's atoms differ, the largest is given. An NQR line leaves out the hyperfine field of that order, which would split it.", "The remaining notes are on the crystal's structure and ground state.", "r²SCAN can choose the wrong magnetic order, or give one to a crystal that really has none."], "caution": "The crystal's structure or ground state is in some doubt; see the notes after the results.", "values": {"sites": {"Li": {"Vzz_1e21_V_per_m2": 0.052, "asymmetry": 0.53, "isotope": "7Li", "quadrupole_coupling_size_MHz": 0.05, "highest_NQR_line_MHz": 0.026}, "Cu": {"Vzz_1e21_V_per_m2": 6.62, "asymmetry": 0.35, "Vzz_axis": "towards a neighbouring F", "isotope": "63Cu", "quadrupole_coupling_size_MHz": 35.2, "highest_NQR_line_MHz": 17.9}, "F1": {"Vzz_1e21_V_per_m2": 14.6, "asymmetry": 0.62}, "F2": {"Vzz_1e21_V_per_m2": 13.3, "asymmetry": 0.19}, "F3": {"Vzz_1e21_V_per_m2": 13.4, "asymmetry": 0.27}}}, "structure": {"cell": {"a": 9.949, "b": 5.015, "c": 6.945, "beta": 112.01}, "sites": [["Li", "8f", 0.1373, 0.4766, 0.2294], ["Cu", "4a", 0, 0, 0], ["F", "4e", 0, 0.8353, 0.25], ["F", "8f", 0.0811, 0.3225, 0.4557], ["F", "8f", 0.183, 0.1442, 0.1431]], "relaxed_in": "r²SCAN", "starting_structure": "a calculated one from the Materials Project"}, "ground_state": {"method": "r²SCAN", "program": "dft", "energy_above_hull_meV_per_atom": 5, "magnetic_order": "antiferromagnetic"}, "notes_on_the_results": {"notes": ["By Löwdin's projections, Cu's d orbitals hold 8.77 electrons, and dxy + dx²−y² − (dxz + dyz)/2 − dz² is +0.05, with z along the axis of Vzz. These counts move charge from anions to cations, so they compare only between sites with like neighbours, and to about 0.03 electron. A positive imbalance makes Vzz more positive, but uneven p orbitals, which aren't counted, often outweigh it.", "The remaining notes are on the crystal's structure and ground state.", "The crystal's relaxation began in space group P-1 with 16 atoms in the primitive cell, and ended within 0.03 Å of the higher symmetry of space group C2/c.", "Without a U, the gap in r²SCAN of a compound with moments on an open d shell can be several times too narrow."]}, "run_times": {"this_property": ["r²SCAN single point with electric field gradients (32 atoms, 144 k-points, spin-polarised): 34 s on 16 vCPUs (AMD EPYC).", "r²SCAN single point (32 atoms, 144 k-points, spin-polarised): 33 s on 16 vCPUs (AMD EPYC).", "Together these used 18 vCPU-minutes."]}}